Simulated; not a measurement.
{"formula": "RbBe2MoF8", "space_group": "R-3", "property": "relaxed structure and formation energy", "method": {"name": "r²SCAN+U (U = 2.7 eV on Mo)", "program": "dft", "known_error": "On oxides and halides with a U in our tests, it missed measured formation enthalpies by 0.03 eV per atom and volumes by 1% on average. Its competing phases and elements may have used any of our builds. Put on one zero, their energies agreed within 0.13 meV per atom in nine of ten, but about one magnetic run in fifty ended in another state."}, "notes": ["A learned potential took the relaxation's first steps, and DFT finished it. No distortion of lower symmetry was looked for, except any that an order of spins or orbitals brings, so the crystal may be unstable against one.", "The hull is built from a list of measured and predicted phases of these elements, in the same method. Most of those were relaxed by a learned potential and then loosely by DFT, which in a few left the potential's cell as it was.", "The energies of the metals with a U, and of O₂, F₂ and Cl₂, each have a shift that is fitted to measured formation enthalpies.", "In our tests on fluorides of Cr and Co, the method favoured the metal's higher valence by about 0.2 eV per metal atom, which bears on the energy above the hull.", "A label such as F1 counts that element's sites, in the structure's order.", "The formation energy is relative to bcc Rb, hcp Be, Mo's fitted energy and F₂'s fitted energy.", "Our list of phases has no other structure of this formula, so none was compared.", "The gap in r²SCAN+U may be too narrow, but a U on Mo or W can also open a gap in a crystal that is really a metal.", "r²SCAN+U can choose the wrong magnetic order, or give one to a crystal that really has none."], "caution": "Some of these results are doubtful; see the notes after them.", "values": {"formation_energy_eV_per_atom": -3.225, "energy_above_hull_meV_per_atom": 5, "band_gap_eV": 5.13, "gap_is_direct": false, "least_direct_gap_eV": 5.33, "density_g_per_cm3": 3.46, "volume_Å3_per_atom": 14.04, "magnetic_order": "ferromagnetic", "kind_of_order_is_decided_in_this_method": false, "net_moment_μB_per_formula_unit": 3.0, "dimensions_of_bonding": 3, "is_polar": false, "nearest_neighbours_Å": {"Be–F": 1.48, "Mo–F": 2.07, "Rb–F": 2.92}, "neighbours": {"Rb": "12 F (6 at 2.92 and 6 at 3.36 Å)", "Be": "4 F (1 at 1.48 and 3 at 1.58 Å) [BeF₄ tetrahedron]", "Mo": "6 F at 2.07 Å [MoF₆ octahedron]", "F1": "1 Be at 1.48 Å and 3 Rb at 2.92 Å", "F2": "1 Be at 1.58 Å, 1 Mo at 2.07 Å and 1 Rb at 3.36 Å"}, "shortest_distances_of_other_pairs_Å": {"Be–Mo": 3.36, "Rb–Be": 3.61}, "lowest_mixture_of_other_formulas": [{"formula": "RbBe2F5", "space_group": "P1", "share_of_atoms": 0.667, "formation_energy_eV_per_atom": -3.447, "structure_is_from": "the Materials Project"}, {"formula": "MoF3", "space_group": "R-3c", "share_of_atoms": 0.333, "formation_energy_eV_per_atom": -2.795, "structure_is_from": "the Materials Project"}], "energy_above_that_mixture_meV_per_atom": 5}, "structure": {"cell": {"a": 4.874, "c": 24.562}, "sites": [["Rb", "3a", 0, 0, 0], ["Be", "6c", 0, 0, 0.2411], ["Mo", "3b", 0, 0, 0.5], ["F", "6c", 0, 0, 0.3013], ["F", "18f", 0.0169, 0.308, 0.2172]], "relaxed_in": "r²SCAN+U (U = 2.7 eV on Mo)", "before_relaxation": {"source": "a calculated one from the Alexandria database", "space_group": "R-3", "cell": {"a": 5.016, "c": 24.595}, "sites": [["Rb", "3a", 0, 0, 0], ["Be", "6c", 0, 0, 0.2419], ["Mo", "3b", 0, 0, 0.5], ["F", "6c", 0, 0, 0.3024], ["F", "18f", 0.0261, 0.3069, 0.2178]]}}, "notes_on_the_results": {"notes": ["The lowest orders that were compared lie within 1 meV per magnetic atom of each other, so in this method the crystal would order only below about 10 K, if at all, unless other pairs of spins couple more strongly.", "Through its 4 F, Be shares corners with 3 Mo. Through its 6 F, Mo shares corners with 6 Be. That count leaves out Rb.", "The magnetic order is undecided, since the lowest states are too close to rank with confidence.", "Occupations of the d shells' natural orbitals, out of 1 for each spin, with U = 2.7 eV on Mo: Mo, majority 0.98 × 3, 0.22 × 2 and minority 0.19 × 2, 0.09, 0.08 × 2.", "The band gap runs from the top of the valence bands at the zone-boundary point k = (0, 0, 1.5) in the majority spin to the bottom of the conduction bands at the zone-boundary point k = (0, 0.5, 1) in the other. The least direct gap within one spin lies at a point near k = (0.31, −0.18, 1.34). Here k is in the reciprocal axes of the conventional cell."]}, "run_times": {"relaxation_and_ground_state": ["The learned potential PET-MAD, first guess at the structure, which DFT may not use (12 atoms): 14 s on 4 vCPUs (AMD EPYC).", "r²SCAN+U single point, 4 runs (12 atoms, spin-polarised): from 6 s (64 k-points) to 14 s (128 k-points, light settings) on 4 vCPUs, summing to 41 s.", "r²SCAN+U single point, 5 runs (spin-polarised): from 6 s (24 atoms, 49 k-points, light settings) to 21 s (24 atoms, 64 k-points, light settings) on 16 vCPUs, summing to 56 s.", "r²SCAN+U relaxation (12 atoms, 64 k-points, spin-polarised, 7 steps): 14 s on 16 vCPUs (AMD EPYC).", "r²SCAN+U single point (12 atoms, 64 k-points, light settings): 6 s on 4 vCPUs (AMD EPYC).", "r²SCAN+U single point with band energies, 2 runs (12 atoms, 256 k-points, spin-polarised): 7 s (bands at 79 k-points) and 7 s (bands at 60 k-points) on 16 vCPUs (AMD EPYC).", "Together these used 26 vCPU-minutes."]}}